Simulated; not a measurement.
{"formula": "FeSnF6", "space_group": "C2/m", "property": "magnetic ordering temperature, exchange couplings and magnons", "method": {"name": "r²SCAN+U (U = 2.5 eV on Fe) fit to collinear orders' energies, with a classical Monte Carlo", "program": "The DFT code and UppASD 6.0.2", "known_error": "On oxides and fluorides with a U it was mostly too low, and came within a quarter of the measured ordering temperature for 7 of 9 in our first test but only 1 of 11 in a second, where it gave 0.1 to 2 times the measured one, and it was far too high for a ferromagnetic iodide."}, "notes": ["These values belong to the calculated collinear order, which may well not be the real one, and another order would have others.", "The couplings are from the energies of collinear orders, with the relaxed crystal held. 15 runs were made, in cells of up to 32 atoms. The k-meshes have 16 to 32 points.", "The model leaves out anisotropy, which can hold a collinear order against a small gain.", "The Curie–Weiss temperature is much rougher than an ordering temperature, and can have the wrong sign where couplings compete.", "A coupling's neighbours are the number of such pairs that an atom of its first site has, on average.", "With the same couplings, quantum spins S would have mean-field and Curie–Weiss temperatures (S + 1)/S times as large as these classical ones.", "With a U the couplings and magnons may still be too strong. Classical spins order too low, which can hide that in the temperature.", "The values leave out spin–orbit coupling.", "The remaining notes are on the crystal's structure and ground state.", "In our tests on five chlorides and bromides, the gap in r²SCAN with a U was up to 1.5 eV too narrow. We have tested no fluoride, whose gap may be several eV too narrow.", "r²SCAN+U can choose the wrong magnetic order, or give one to a crystal that really has none.", "With a U, an order of the d orbitals can distort a crystal far more than it really does."], "caution": "Some of these results are doubtful; see the notes after them.", "structure": {"cell": {"a": 7.811, "b": 8.104, "c": 5.554, "beta": 134.5}, "sites": [["Fe", "2a", 0, 0, 0], ["Sn", "2b", 0, 0.5, 0], ["F", "4g", 0, 0.2579, 0], ["F", "4i", 0.1977, 0, 0.8913], ["F", "4i", 0.3131, 0, 0.5163]], "relaxed_in": "r²SCAN+U (U = 2.5 eV on Fe)", "starting_structure": "a calculated one from the Open Quantum Materials Database"}, "values": {"neel_temperature_K": null, "mean_field_temperature_K": null, "curie_weiss_temperature_K": -26, "model_keeps_the_order": false, "magnon_bandwidth_meV": null, "mean_spins_with_what_they_induce_μB": {"Fe": 4.0}, "chief_couplings": [{"pair": "Fe–Fe", "distance_Å": 5.55, "neighbours": 2, "spins": "opposed", "J_meV": -0.51}, {"pair": "Fe–Fe", "distance_Å": 5.57, "neighbours": 2, "spins": "opposed", "J_meV": -0.5}, {"pair": "Fe–Fe", "distance_Å": 5.63, "neighbours": 4, "spins": "opposed", "J_meV": -0.63}, {"pair": "Fe–Fe", "distance_Å": 5.67, "neighbours": 4, "spins": "parallel", "J_meV": -0.58}, {"pair": "Fe–Fe", "distance_Å": 7.81, "neighbours": 2, "spins": "parallel", "J_meV": 0.01}, {"pair": "Fe–Fe", "distance_Å": 7.92, "neighbours": 2, "spins": "parallel", "J_meV": 0.02}]}, "ground_state": {"method": "r²SCAN+U", "program": "dft", "energy_above_hull_meV_per_atom": 14, "magnetic_order": "antiferromagnetic"}, "notes_on_the_results": {"notes": ["They are fitted to E = −Σ J e·e over pairs of unit vectors, so a positive J favours parallel spins. There are 6 couplings, out to 7.9 Å, which take in those of longer bonds. The fit misses the energies by 0.00 meV per spin, where those energies span 4.8 meV per spin. One of the orders lies 0.29 meV per spin below the calculated order.", "All of one atom's couplings add up to: Fe +2.30 meV. In such a sum each counts as positive where it favours this order. In the model, parallel spins lie 4.5 meV per spin above this order, with the structure held.", "Cooled in UppASD, the model ends in another collinear order, 0.29 meV per spin below this order. That gain is 20.1% of the cooled state's energy. In that state the Fe–Fe pairs at 5.55 Å that are opposed in this order have a mean cosine of +1.00, and the Fe–Fe pairs at 5.67 Å that are parallel in this order have a mean cosine of −1.00.", "In a classical Monte Carlo (UppASD) the cooled state orders at 6.4 K, against 11 K in mean field. Since that state isn't the collinear order that was calculated, neither of its temperatures is given as a value.", "The remaining notes are on the crystal's structure and ground state.", "The crystal's relaxation began in space group Fm-3m with 8 atoms in the primitive cell, and didn't keep that symmetry.", "The crystal lies 14 meV per atom above another structure of this formula, one from the Materials Project in space group P-1."]}, "run_times": {"this_property": ["r²SCAN+U single point, 2 runs (16 atoms, 32 k-points, spin-polarised): 19 to 23 s each on 4 vCPUs (AMD EPYC).", "r²SCAN+U single point, 13 runs (32 atoms, spin-polarised): from 9 s to 17 s (both of those: 16 k-points) on 16 vCPUs (AMD EPYC), summing to 2.6 min.", "UppASD, classical Heisenberg Monte Carlo temperature scan with the model's ground state (2 spins and 16 couplings per cell, supercells of some thousands of spins): 40 s on 16 vCPUs (AMD EPYC).", "Together these used 56 vCPU-minutes."]}}